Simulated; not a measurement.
{"formula": "Zn2InTeO6", "space_group": "C2/c", "property": "relaxed structure and formation energy", "method": {"name": "r²SCAN", "program": "dft", "known_error": "On oxides and halides in our tests, it missed measured formation enthalpies by 0.07 eV per atom and volumes by 1% on average. Its competing phases and elements may have used any of our builds. Put on one zero, their energies agreed within 0.13 meV per atom in nine of ten, but about one magnetic run in fifty ended in another state."}, "notes": ["A learned potential took the relaxation's first steps, and DFT finished it. No distortion of lower symmetry was looked for, except any that an order of spins or orbitals brings, so the crystal may be unstable against one.", "The values with spin–orbit coupling rest on a further run, with no atom moved and the spins started along c. All the others leave it out.", "The hull is built from a list of measured and predicted phases of these elements, in the same method. Most of those were relaxed by a learned potential and then loosely by DFT, which in a few left the potential's cell as it was.", "A label such as O1 counts that element's sites, in the structure's order.", "Our list of phases has no other structure of this formula, so none was compared.", "The gap of an oxide of Zn, Cd, In or tetravalent Sn in r²SCAN is often half the real one.", "r²SCAN can choose the wrong magnetic order, or give one to a crystal that really has none."], "caution": "Some of these results are doubtful; see the notes after them.", "values": {"formation_energy_eV_per_atom": -1.415, "energy_above_hull_meV_per_atom": 119, "cohesive_energy_eV_per_atom": 3.88, "band_gap_eV": 0.23, "gap_is_direct": false, "least_direct_gap_eV": 0.49, "density_g_per_cm3": 6.14, "volume_Å3_per_atom": 12.68, "magnetic_order": "antiferromagnetic", "kind_of_order_is_decided_in_this_method": true, "net_moment_μB_per_formula_unit": 0.0, "formation_energy_with_spin_orbit_eV_per_atom": -1.407, "band_gap_with_spin_orbit_eV": 0.23, "dimensions_of_bonding": 3, "is_polar": false, "nearest_neighbours_Å": {"Zn–O": 1.94, "Te–O": 1.95, "In–O": 2.15}, "neighbours": {"Zn": "4 O at 1.94 to 1.99 Å [ZnO₄ tetrahedron, angles 103 to 117°]", "In": "6 O (2 at 2.15, 2 at 2.18 and 2 at 2.22 Å) [InO₆ octahedron, angles 79 to 100°]", "Te": "6 O (2 at 1.95, 2 at 2.03 and 2 at 2.26 Å)", "O1": "1 Zn at 1.94 Å, 1 Te at 2.03 Å and 1 In at 2.15 Å", "O2": "1 Zn at 1.97 Å, 2 In at 2.18 and 2.22 Å and 1 Te at 2.26 Å", "O3": "1 Te at 1.95 Å and 2 Zn at 1.98 and 1.99 Å"}, "shortest_distances_of_other_pairs_Å": {"In–In": 3.25, "Zn–Zn": 3.28, "Zn–In": 3.48}, "lowest_mixture_of_other_formulas": [{"formula": "In2TeO6", "space_group": "P321", "share_of_atoms": 0.45, "formation_energy_eV_per_atom": -1.581, "structure_is_from": "the Materials Project"}, {"formula": "ZnO", "space_group": "P6_3mc", "share_of_atoms": 0.333, "formation_energy_eV_per_atom": -1.636, "structure_is_from": "the Materials Project"}, {"formula": "Zn2Te3O8", "space_group": "C2/c", "share_of_atoms": 0.217, "formation_energy_eV_per_atom": -1.279, "structure_is_from": "the Materials Project"}], "energy_above_that_mixture_meV_per_atom": 119}, "structure": {"cell": {"a": 9.806, "b": 9.432, "c": 5.549, "beta": 98.74}, "sites": [["Zn", "8f", 0.1839, 0.0929, 0.3093], ["In", "4e", 0, 0.4101, 0.25], ["Te", "4e", 0, 0.7781, 0.25], ["O", "8f", 0.1063, 0.2427, 0.0911], ["O", "8f", 0.1134, 0.4091, 0.6202], ["O", "8f", 0.1276, 0.0864, 0.6385]], "relaxed_in": "r²SCAN", "before_relaxation": {"source": "a calculated one from the Alexandria database", "space_group": "C2/c", "cell": {"a": 9.962, "b": 9.522, "c": 5.626, "beta": 98.46}, "sites": [["Zn", "8f", 0.1839, 0.0932, 0.3064], ["In", "4e", 0, 0.4098, 0.25], ["Te", "4e", 0, 0.7772, 0.25], ["O", "8f", 0.1064, 0.2443, 0.0885], ["O", "8f", 0.1119, 0.4061, 0.6232], ["O", "8f", 0.1294, 0.0875, 0.6366]]}}, "notes_on_the_results": {"notes": ["Through its 4 O, Zn shares corners with 2 Zn (Zn–O–Zn 112°), 3 In and 4 Te. Through its 6 O, In shares edges with 2 In and 3 Te, and corners with 6 Zn. Through its 6 O, Te shares edges with 3 In, and corners with 8 Zn.", "The formation energy is relative to hcp Zn, tetragonal In, trigonal Te and O₂ molecules.", "The band gap is indirect, from a point near k = (0.9, 0, 0.36) to a point near k = (0.3, 0.02, −0.27). The least direct gap lies at the zone-boundary point k = (0.5, 0.5, 0). Here k is in the reciprocal axes of the conventional cell.", "By the formula's charges, its Te has a partly filled s shell, so in the real crystal those ions may split into two valences, and have no moments. In our tests the lowest forms of BaBiO₃, SrBiO₃ and BiO₂ had two Bi sites and no moments."]}, "run_times": {"relaxation_and_ground_state": ["The learned potential PET-MAD, first guess at the structure, which DFT may not use (20 atoms): 11 s on 4 vCPUs (Intel Xeon).", "r²SCAN single point, 2 runs (20 atoms): 11 s (72 k-points, light settings) and 63 s (36 k-points, spin-polarised) on 4 vCPUs.", "r²SCAN single point, 13 runs (20 atoms): from 7 s (72 k-points, spin-polarised, light settings) to 30 s (160 k-points, spin-polarised) on 16 vCPUs (AMD EPYC), summing to 3.2 min.", "r²SCAN relaxation, 2 runs (20 atoms, 160 k-points): 22 s (7 steps) and 59 s (spin-polarised, 8 steps) on 16 vCPUs (AMD EPYC).", "r²SCAN single point with band energies, 4 runs (20 atoms, spin-polarised): from 22 s (54 k-points, bands at 14 k-points) to 76 s (160 k-points, bands at 163 k-points) on 16 vCPUs (AMD EPYC), summing to 3.0 min.", "r²SCAN+SOC single point with band energies (20 atoms, 54 k-points, bands at 14 k-points): 45 s on 16 vCPUs (AMD EPYC).", "Together these used 2.3 vCPU-hours."]}}